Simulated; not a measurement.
{"formula": "Li4RhH5", "space_group": "I4/mmm", "property": "plasma frequency and Fermi velocity", "method": {"name": "r²SCAN", "program": "The DFT code and BoltzTraP2 26.3.1", "known_error": "In our tests on 28 metals, its plasma frequencies missed the measured ones by 13% in the median and were mostly too high, most of all in the magnets Fe and FeSn, at 1.7 and 2.6 times the measured."}, "notes": ["BoltzTraP2 interpolated the bands from 236 irreducible k-points. The sums over the Fermi surface are at 300 K, without spin–orbit coupling. The plasma frequency is Drude's, unscreened. All electrons are taken to have one mean free path λ, which isn't calculated. Correlations that make electrons heavier are left out.", "The remaining notes are on the crystal's structure and ground state.", "Another structure of this formula, one from Alexandria in space group I4/m, lies 56 meV per atom below the crystal.", "A real form can lie above another if it is made at high pressure or temperature. DFT can also misrank two forms, as r²SCAN puts rutile above anatase, and hcp Co above bcc."], "values": {"plasma_frequency_eV": 4.27, "rms_fermi_velocity_1e5_m_per_s": 6.49, "resistivity_times_mean_free_path_1e-16_ohm_m2": 18.2, "lowest_plasma_frequency_eV": 3.96, "highest_plasma_frequency_eV": 4.83, "resistivity_times_mean_free_path_along_best_axis_1e-16_ohm_m2": 15.9, "resistivity_times_mean_free_path_along_worst_axis_1e-16_ohm_m2": 19.6}, "structure": {"cell": {"a": 6.497, "c": 3.911}, "sites": [["Li", "8i", 0.2894, 0, 0], ["Rh", "2b", 0, 0, 0.5], ["H", "2a", 0, 0, 0], ["H", "8j", 0.2311, 0.5, 0]], "relaxed_in": "r²SCAN", "starting_structure": "a calculated one from the Materials Project"}, "ground_state": {"method": "r²SCAN", "program": "dft", "energy_above_hull_meV_per_atom": 79, "magnetic_order": "none"}, "notes_on_the_results": {"notes": ["The plasma frequency is 3.96 eV in the ab plane and 4.83 along c, with a root mean square of 4.27. On their own k-mesh, these sums have 0.14 states per eV and atom at the Fermi level.", "The resistivity times λ is 19.6 × 10⁻¹⁶ Ω m² in the ab plane and 15.9 along c, with a harmonic mean of 18.2.", "The remaining notes are on the crystal's structure and ground state.", "The crystal's relaxation began in space group Cmcm with 20 atoms in the primitive cell, and ended within 0.03 Å of the higher symmetry of space group I4/mmm."]}, "run_times": {"this_property": ["r²SCAN single point with band energies (10 atoms, 640 k-points, bands at 94 k-points): 8 s on 4 vCPUs (AMD EPYC).", "r²SCAN single point with band energies, 2 runs (10 atoms, 640 k-points): 6 s (bands at 320 k-points) and 8 s (bands at 236 k-points) on 16 vCPUs (AMD EPYC).", "BoltzTraP2, band interpolation and Boltzmann transport, 2 runs (10 atoms, 2 bands): 7 s (236 irreducible k-points) and 8 s (94 irreducible k-points) on 4 vCPUs (AMD EPYC).", "Together these used 5.3 vCPU-minutes."]}}